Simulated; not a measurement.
{"formula": "LaTi2Rh2", "space_group": "I4/mmm", "property": "electric field gradients and quadrupole couplings", "method": {"name": "r²SCAN", "program": "dft", "known_error": "In our tests on 74 crystals, 83 quadrupole couplings of various elements lay typically 10% from the measured ones, and within 25% four times in five, though small ones can be far off."}, "notes": ["The gradients are for atoms at rest. Vzz is the tensor's principal value of largest size. A coupling is the size of eQVzz/h, for the isotope's tabulated quadrupole moment Q (Stone, IAEA, INDC(NDS)-0833, 2021)."], "caution": "Some of these results are doubtful; see the notes after them.", "values": {"sites": {"La": {"Vzz_1e21_V_per_m2": 2.87, "asymmetry": 0.0, "Vzz_axis": "along c", "isotope": "139La", "quadrupole_coupling_size_MHz": 14.3, "highest_NQR_line_MHz": 3.06}, "Ti": {"Vzz_1e21_V_per_m2": 4.14, "asymmetry": 0.0, "isotope": "49Ti", "quadrupole_coupling_size_MHz": 24.7, "highest_NQR_line_MHz": 5.3}, "Rh": {"Vzz_1e21_V_per_m2": -9.99, "asymmetry": 0.0}}}, "structure": {"cell": {"a": 4.302, "c": 10.768}, "sites": [["La", "2a", 0, 0, 0], ["Ti", "4d", 0, 0.5, 0.25], ["Rh", "4e", 0, 0, 0.3727]], "relaxed_in": "r²SCAN", "starting_structure": "a calculated one from the Alexandria database"}, "ground_state": {"method": "r²SCAN", "program": "dft", "energy_above_hull_meV_per_atom": 40, "magnetic_order": "none"}, "notes_on_the_results": {"notes": ["At Ti and Rh, a coarser mesh of k-points may change the gradient by up to a quarter, or by 0.04 × 10²¹ V/m² where it is small."]}, "run_times": {"this_property": ["r²SCAN single point with electric field gradients, 2 runs (5 atoms): 20 s (1,944 k-points) and 33 s (4,000 k-points) on 4 vCPUs (AMD EPYC)."]}}